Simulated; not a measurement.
{"property": "binding of a point defect to a dislocation", "host": "SiC", "host_structure": "zinc-blende", "dislocation": "perfect screw dislocation", "burgers_vector": "1/2⟨110⟩, 3.08 Å long", "line": "⟨110⟩", "form": "glide set, reconstructed with a double period, which in r²SCAN lies 0.05 eV/Å above the lowest form found", "defect": "interstitial Na", "series": ["Interstitials at the perfect screw dislocation (glide set) in 3C-SiC, by defect", "Interstitial Na at the dislocations of 3C-SiC, by dislocation"], "definition": "The defect's energy in the perfect crystal less that at its best place found at the core, each over the same cell without it, so that a positive value means attraction. The defect is defined by the atoms added and removed, and may take any shape. The main value has the Fermi level at the middle of each method's own gap, and on each side the charge that HSE06 makes stable there, among those found. The cores' own bands keep their filling.", "cell": "A periodic cell of 576 atoms, 12.3 Å long along the line, has two straight dislocations of opposite sign. Each lies 15 Å from the nearest other, and the cell was strained to cancel its mean stress, except along the line. They were begun undissociated, and the cell is too small for widely split partials. One dislocation takes the defect.", "method": "Plane-wave PAW DFT in our DFT code, at 0 K, with no vibrations or spin–orbit coupling. Every run has a cutoff of 330 eV (the middle of its fade, and below the program's default for many elements) and Gaussian smearing of 0.01 eV. r²SCAN relaxed the structures, at its own lattice. The values in HSE06 and a dielectric-dependent r²SCAN hybrid (15.3% exact exchange, which is 1/ε∞ in r²SCAN) are single points on those. Each supercell's energy follows our DFT code's search for lower electronic states, magnetic ones included. The reference is a perfect supercell of 576 atoms with the same length along the line. Forces are under 0.02 eV/Å, at the k-point (¼, ¼, ¼). Charged cells have Kumagai and Oba's correction, with r²SCAN's static permittivity (a mean of 9.8), and the two cells are aligned by the potential at the atoms farthest from the cores. A charge counts only where our own test finds its carriers bound to the defect, and not spread through the cell or along a core. A carrier that only a hybrid's own relaxation would trap is missed.", "search": "At the core the learned potential PET-MAD made 96 relaxations, from unlike hollows and other places and from random leaps. At each charge of the main search another learned potential relaxed 76 starts. In 232 more in all, the interstitial had changed places with a near atom. DFT relaxed 22 structures: the lowest of those, and at other charges its own lowest and some with a bond opened. The perfect crystal was searched likewise, with 6 in DFT.", "known_errors": "This kind of calculation missed its small check against measurements. In Si, r²SCAN binds neutral O 44% and neutral B 90% more strongly than measured, and neutral Au 53% more weakly, though measurements average over sites. A weaker check of sites, mostly against images of nitride alloys, passed with 9 of 10: in eight cases in GaN, AlN and diamond (four from one experiment) r²SCAN puts the solute on the observed side of the core, as its size alone would, and in GaN it picks the dislocation that gathers more Al, but not the one that gathers more Mg. Binding energies in other hosts, and the charge levels, are unchecked. In 15 repeats, a cell with 1.8 times the atoms changed r²SCAN's binding by 0.025 eV (3%) on average, and by up to 0.08 eV (20%) for a charged dopant in GaAs. In 5, a longer line changed it by 0.016 eV (1%) on average. In 29 random cases, two searches from different seeds, one twice as wide and neither with exchanges of atoms, gave main values within 0.05 eV in 25. For a vacancy and an interstitial in SiC they differed by 0.6 and 0.7 eV (19 and 66%). In 6 cases the energy at some charge differed by over 0.1 eV, so the other charges and the levels are less sure. On 67 bindings in 14 semiconductors, r²SCAN in VASP differed by 0.024 eV (2%) on average, and at most by 0.18 eV (43%), for Cu in InP. That leaves out five in which VASP ended in another spin state, and those in which it gave no value. In 58 tests of r²SCAN, PBEsol and RPBE on small cells, these settings gave forces within 0.5% of those at 600 eV with the default cores.", "charge": {"at_the_core": 1, "in_the_perfect_crystal": 1}, "binding_energy_eV": {"r²SCAN": 3.6, "HSE06": 3.22, "dielectric-dependent r²SCAN hybrid": 3.55}, "agreement": "All find attraction. They span 0.38 eV, or 11% of their mean size.", "by_charge": {"+3": {"r²SCAN at the core": "6 C + 6 Si at 2.42–2.91 Å, 0.0 μB", "r²SCAN in the perfect crystal": "leaves holes in a band"}, "+2": {"r²SCAN at the core": "5 C + 6 Si at 2.37–2.94 Å, 1.0 μB", "r²SCAN in the perfect crystal": "not calculated"}, "+1": {"r²SCAN at the core": "5 C + 4 Si at 2.16–2.53 Å, 0.0 μB", "r²SCAN in the perfect crystal": "4 C + 6 Si at 1.99–2.33 Å, 0.0 μB", "binding_eV": {"r²SCAN": 3.6, "HSE06": 3.22}}, "0": {"r²SCAN at the core": "5 C + 5 Si at 2.16–2.69 Å, 1.0 μB", "r²SCAN in the perfect crystal": "leaves electrons in a band"}, "−1": {"r²SCAN at the core": "5 C + 4 Si at 2.17–2.62 Å, 0.0 μB", "r²SCAN in the perfect crystal": "leaves electrons in a band"}, "−3": {"r²SCAN at the core": "leaves electrons in a band", "r²SCAN in the perfect crystal": "not calculated"}}, "charge_levels": {"about": "Transitions between the charges that count, in eV above the perfect crystal's valence edge, so with no shallow, hydrogen-like ones. HSE06 has only the charges that r²SCAN makes stable in or near its gap, at the core or in the crystal. The core's are given only within the window in which the clean core stays neutral, as judged by the clean array's bands and by opening a bond to trap two carriers.", "r²SCAN": {"crystal's_gap": 1.72, "in_the_perfect_crystal": "none found", "window": [0.28, 1.72], "at_the_core": {"+3/+1": 0.4, "+1/0": 0.89, "0/−1": 1.56}, "binding_eV_with_the_Fermi_level_at_the_window's_ends": [3.84, 4.59]}, "HSE06": {"crystal's_gap": 2.23, "in_the_perfect_crystal": "none found", "window": [0.49, 2.23], "at_the_core": {"+3/+1": 0.96, "+1/0": 1.25, "0/−1": 1.86}, "binding_eV_with_the_Fermi_level_at_the_window's_ends": [4.16, 4.58]}}, "by_place": {"about": "r²SCAN's binding at each unlike place that it relaxed, with the charge +1 there and in the perfect crystal.", "columns": ["x from the core's middle (Å)", "y", "the clean site's volume (% over the crystal's)", "nearest atoms", "binding (eV)"], "rows": [[0.1, 1.0, 5.2, "5 C + 4 Si at 2.16–2.53 Å", 3.6], [-1.4, -0.9, -0.5, "6 C + 6 Si at 2.16–2.65 Å", 3.58], [0.8, -0.6, 2.3, "4 C + 7 Si at 2.24–2.79 Å", 3.44], [-0.4, -0.6, 6.6, "5 C + 5 Si at 2.16–2.69 Å", 2.74]]}, "structures_in_r²SCAN": {"about": "Of the main states. Atoms are given in Å from the guest, with z along the line, and at the core y normal to {111}. The crystal's nearest neighbours are 1.89 Å apart. An interstitial's clean site is the six nearest atoms of the clean cell. A Löwdin charge depends on its basis, and suits only a comparison of the two places.", "clean_core": {"period_ang": 6.16, "in_6.16_ang_of_line": {"rings_of_3_4_5_or_7_atoms": {"5": 4, "7": 8}, "atoms_without_their_four_usual_neighbours": {"C bonded to 1 C and 3 Si": 2, "Si bonded to 3 C and 1 Si": 2}}, "shortest_and_longest_bonds_ang": {"Si–C": [1.82, 2.04], "C–C": [1.68, 1.68], "Si–Si": [2.52, 2.52]}, "least_and_greatest_bond_angle_deg": [89, 128]}, "at_the_core": {"ang_from_the_core's_middle": 1.0, "clean_site's_Voronoi_volume_percent_over_the_crystal's": 5.2, "electron's_potential_energy_at_the_clean_site_over_the_far_atoms'_eV": -0.22, "nearest_atoms": "5 C + 4 Si at 2.16–2.53 Å", "host_atoms_that_moved_over_0.3_bonds": 2, "Lowdin_charge_e": 0.8, "moment_added_to_the_cell_muB": 0.0, "charge_correction_eV": 0.1, "atoms": ["Na 0.00 0.00 0.00", "C 0.48 -1.33 -1.63", "C 0.42 -1.33 1.71", "C -0.85 1.46 1.44", "Si -0.98 -0.39 -2.10", "C -0.83 1.46 -1.76", "C 1.92 1.31 -0.73", "Si -0.99 -0.36 2.20", "Si 0.99 2.07 1.04", "Si 2.13 -0.58 -1.24", "Si -1.76 2.07 -0.13", "Si 2.06 -0.56 1.95", "C -2.55 -1.08 -1.25", "Si 0.98 1.99 -2.15", "C 2.95 -1.20 0.31", "C 1.93 1.33 2.39", "Si 0.29 -3.11 1.30"]}, "in_the_perfect_crystal": {"nearest_atoms": "4 C + 6 Si at 1.99–2.33 Å", "host_atoms_that_moved_over_0.3_bonds": 0, "Lowdin_charge_e": 0.8, "moment_added_to_the_cell_muB": 0.0, "charge_correction_eV": 0.1, "atoms": ["Na 0.00 0.00 0.00", "C -0.94 0.66 -1.62", "C 1.87 0.67 0.00", "C -0.94 0.66 1.62", "C 0.00 -1.99 0.00", "Si 0.95 1.35 -1.64", "Si 0.95 1.35 1.64", "Si -0.95 -1.34 -1.64", "Si -0.95 -1.34 1.64", "Si 1.90 -1.34 0.00", "Si -1.90 1.34 0.00"]}}, "run_times": ["r²SCAN relaxation of the host alone in the dipole's cell, with a search for lower electronic states, in our DFT code (576 atoms): 334 s on 16 vCPUs (AMD EPYC).", "a search of a defect's sites and shapes, with the learned potential PET-MAD, 2 runs (576 atoms): 459 to 746 s each on 16 vCPUs (AMD EPYC, Intel Xeon).", "r²SCAN relaxation of the defect in the dipole's cell, with a search for lower electronic states, in our DFT code, 22 runs (577 atoms): 19 to 73 s each on one H100.", "relaxations with a learned potential, and not DFT, 15 runs (577 atoms): 9 to 31 s each on one shared H100.", "r²SCAN relaxation of the host after the guest has left, in the dipole's cell, with a search for lower electronic states, in our DFT code, 5 runs (576 atoms): 20 to 24 s each on one H100.", "HSE06 single point of the defect in the dipole's cell, with a search for lower electronic states, in our DFT code, 4 runs (577 atoms): 33 to 40 s each on one H100.", "HSE06 single point of the host alone in the dipole's cell, with a search for lower electronic states, in our DFT code (576 atoms): 31 s on one H100.", "r²SCAN relaxation of carriers that the clean core traps, in the dipole's cell, with a search for lower electronic states, in our DFT code, 4 runs (576 atoms): 308 to 1,838 s each on 16 vCPUs (AMD EPYC).", "HSE06 single point of carriers that the clean core traps, in the dipole's cell, with a search for lower electronic states, in our DFT code (576 atoms): 28 s on one H200.", "HSE06 single point of carriers that the clean core traps, in the dipole's cell, with a search for lower electronic states, in our DFT code (576 atoms): 31 s on one H100.", "dielectric-dependent r²SCAN hybrid single point of the defect in the dipole's cell, with a search for lower electronic states, in our DFT code (577 atoms): 49 s on one H100.", "dielectric-dependent r²SCAN hybrid single point of the host alone in the dipole's cell, with a search for lower electronic states, in our DFT code (576 atoms): 40 s on one H200.", "r²SCAN relaxation of the host alone in the perfect supercell, with a search for lower electronic states, in our DFT code (576 atoms): 245 s on 16 vCPUs (AMD EPYC).", "r²SCAN relaxation of the defect in the perfect supercell, with a search for lower electronic states, in our DFT code, 6 runs (577 atoms): 18 to 35 s each on one H100.", "HSE06 single point of the defect in the perfect supercell, with a search for lower electronic states, in our DFT code (577 atoms): 30 s on one H100.", "HSE06 single point of the host alone in the perfect supercell, with a search for lower electronic states, in our DFT code (576 atoms): 29 s on one H200.", "dielectric-dependent r²SCAN hybrid single point of the defect in the perfect supercell, with a search for lower electronic states, in our DFT code (577 atoms): 40 s on one H100.", "dielectric-dependent r²SCAN hybrid single point of the host alone in the perfect supercell, with a search for lower electronic states, in our DFT code (576 atoms): 36 s on one H200."]}